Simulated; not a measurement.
{"formula": "Ca2Au3Ga4Bi", "space_group": "P-4m2", "property": "electric field gradients and quadrupole couplings", "method": {"name": "r²SCAN", "program": "dft", "known_error": "These runs use's own PAW data, which differ from the ground state's."}, "notes": ["Spin–orbit coupling is left out, which can move the gradients at and beside Au and Bi. In our tests it moved some heavy elements' by next to nothing, and Bi's in Bi₂Se₃ by over half."], "caution": "Some of these results are doubtful; see the notes after them.", "structure": {"cell": {"a": 4.404, "c": 11.221}, "sites": [["Ca", "2g", 0, 0.5, 0.269], ["Au", "1a", 0, 0, 0], ["Au", "2g", 0, 0.5, 0.6242], ["Ga", "1c", 0.5, 0.5, 0.5], ["Ga", "1d", 0, 0, 0.5], ["Ga", "2g", 0, 0.5, 0.8447], ["Bi", "1b", 0.5, 0.5, 0]], "relaxed_in": "r²SCAN", "starting_structure": "a calculated one from the Alexandria database"}, "values": {"sites": {"Ca": {"Vzz_1e21_V_per_m2": 1.73, "asymmetry": 0.3, "isotope": "43Ca", "quadrupole_coupling_size_MHz": 1.71, "highest_NQR_line_MHz": 0.362}, "Au1": {"Vzz_1e21_V_per_m2": -11.5, "asymmetry": 0.0, "isotope": "197Au", "quadrupole_coupling_size_MHz": 152, "highest_NQR_line_MHz": 76.1}, "Au2": {"Vzz_1e21_V_per_m2": -2.38, "asymmetry": 0.03, "isotope": "197Au", "quadrupole_coupling_size_MHz": 31.5, "highest_NQR_line_MHz": 15.7}, "Ga1": {"Vzz_1e21_V_per_m2": -3.13, "asymmetry": 0.0, "isotope": "69Ga", "quadrupole_coupling_size_MHz": 12.9, "highest_NQR_line_MHz": 6.46}, "Ga2": {"Vzz_1e21_V_per_m2": -2.86, "asymmetry": 0.0, "isotope": "69Ga", "quadrupole_coupling_size_MHz": 11.8, "highest_NQR_line_MHz": 5.91}, "Ga3": {"Vzz_1e21_V_per_m2": -4.4, "asymmetry": 0.97, "isotope": "69Ga", "quadrupole_coupling_size_MHz": 18.2, "highest_NQR_line_MHz": 10.4}, "Bi": {"Vzz_1e21_V_per_m2": -39.6, "asymmetry": 0.0, "Vzz_axis": "along c", "isotope": "209Bi", "quadrupole_coupling_size_MHz": 404, "highest_NQR_line_MHz": 67.4}}}, "ground_state": {"method": "r²SCAN", "program": "dft", "energy_above_hull_meV_per_atom": 82, "magnetic_order": "none"}, "notes_on_the_results": {"notes": ["The gradients are for atoms at rest. Vzz is the tensor's principal value of largest size. A coupling is the size of eQVzz/h, for the isotope's tabulated quadrupole moment Q (Stone, IAEA, INDC(NDS)-0833, 2021, and for Bi arXiv:2503.19488). A site's number counts its element's sites in the structure's order.", "By Löwdin's projections in the DFT code, Bi's p orbital along the axis of Vzz holds 1.11 electrons, and the two across it 1.03 each on average. These counts move charge from anions to cations, so they compare only between sites with like neighbours, and to about 0.03 electron. In our tests an imbalance of under 0.2 electron followed the gradient poorly.", "The gradient at Au1 and Au2 is less sure than the known error says. Those of linear gold(I) were 11 to 38% too small, and those of square-planar gold(III) up to 1.9 mm/s off, most of all where the measured one is near zero.", "At Ca, Au1, Au2, Ga1, Ga2 and Ga3, a coarser mesh of k-points may change the gradient by up to a quarter, or by 0.04 × 10²¹ V/m² where it is small.", "Where the asymmetry is near 1, Vzz's sign and axis say little."]}, "run_times": {"this_property": ["r²SCAN single point with electric field gradients (10 atoms, 1,690 k-points): 53 s on 4 vCPUs (Intel Xeon).", "r²SCAN single point with electric field gradients on a coarser k-mesh as a check (10 atoms, 800 k-points): 42 s on 4 vCPUs (Intel Xeon).", "r²SCAN single point (10 atoms, 384 k-points): 40 s on 4 vCPUs (AMD EPYC).", "Together these used 9.0 vCPU-minutes."]}}